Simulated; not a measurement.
{"formula": "AuSnTe3", "space_group": "P-1", "property": "plasma frequency and Fermi velocity", "method": {"name": "r²SCAN+rVV10", "program": "The DFT code and BoltzTraP2 26.3.1", "known_error": "In our tests on 28 metals, its plasma frequencies missed the measured ones by 13% in the median and were mostly too high, most of all in the magnets Fe and FeSn, at 1.7 and 2.6 times the measured."}, "notes": ["BoltzTraP2 interpolated the bands from 2722 irreducible k-points. The sums over the Fermi surface are at 300 K, without spin–orbit coupling. The plasma frequency is Drude's, unscreened. All electrons are taken to have one mean free path λ, which isn't calculated. Correlations that make electrons heavier are left out.", "The remaining notes are on the crystal's structure and ground state.", "The crystal's structure is within 0.1 Å of space group C2/m."], "structure": {"cell": {"a": 4.124, "b": 6.464, "c": 13, "alpha": 82.36, "beta": 80.83, "gamma": 71.65}, "sites": [["Au", "2i", 0.2482, 0.3571, 0.1482], ["Sn", "2i", 0.4303, 0.7917, 0.3439], ["Te", "2i", 0.074, 0.4455, 0.3959], ["Te", "2i", 0.1188, 0.9265, 0.8408], ["Te", "2i", 0.3818, 0.356, 0.8714]], "relaxed_in": "r²SCAN+rVV10", "starting_structure": "a calculated one from the Alexandria database"}, "values": {"plasma_frequency_eV": 2.53, "rms_fermi_velocity_1e5_m_per_s": 6.62, "resistivity_times_mean_free_path_1e-16_ohm_m2": 55.5, "lowest_plasma_frequency_eV": 0.48, "highest_plasma_frequency_eV": 3.46, "resistivity_times_mean_free_path_along_best_axis_1e-16_ohm_m2": 31.7, "resistivity_times_mean_free_path_along_worst_axis_1e-16_ohm_m2": 880}, "ground_state": {"method": "r²SCAN+rVV10", "program": "dft", "energy_above_hull_meV_per_atom": 74, "magnetic_order": "none"}, "notes_on_the_results": {"notes": ["The plasma frequency is 3.46 eV at 17° from a, 2.66 at 18° from the normal to the ac plane and 0.48 normal to the ab plane, with a root mean square of 2.53. On their own k-mesh, these sums have 0.18 states per eV and atom at the Fermi level.", "The resistivity times λ is 31.7 × 10⁻¹⁶ Ω m² at 21° from a, 46.8 at 2° from [1−10] and 880 normal to the ab plane, with a harmonic mean of 55.5."]}, "run_times": {"this_property": ["r²SCAN+rVV10 single point with band energies, 8 runs (10 atoms, 160 k-points): from 17 s (bands at 320 k-points) to 68 s (bands at 1,361 k-points) on 16 vCPUs (AMD EPYC), summing to 5.4 min.", "BoltzTraP2, band interpolation and Boltzmann transport, 4 runs (10 atoms, 5 bands): from 4 s (124 irreducible k-points) to 31 s (2,722 irreducible k-points) on 4 vCPUs (Intel Xeon), summing to 45 s.", "Together these used 90 vCPU-minutes."]}}